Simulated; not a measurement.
{"formula": "Sr2Ag2AsP", "space_group": "P-6m2", "property": "electric field gradients and quadrupole couplings", "method": {"name": "r²SCAN", "program": "dft", "known_error": "In our tests on 74 crystals, 83 quadrupole couplings of various elements lay typically 10% from the measured ones, and within 25% four times in five, though small ones can be far off."}, "notes": ["The gradients are for atoms at rest. Vzz is the tensor's principal value of largest size. A coupling is the size of eQVzz/h, for the isotope's tabulated quadrupole moment Q (Stone, IAEA, INDC(NDS)-0833, 2021). A site's number counts its element's sites in the structure's order."], "caution": "The crystal's structure or ground state is in some doubt; see the notes after the results.", "structure": {"cell": {"a": 4.475, "c": 8.345}, "sites": [["Sr", "2g", 0, 0, 0.2467], ["Ag", "1c", "1/3", "2/3", 0], ["Ag", "1f", "2/3", "1/3", 0.5], ["As", "1d", "1/3", "2/3", 0.5], ["P", "1e", "2/3", "1/3", 0]], "relaxed_in": "r²SCAN", "starting_structure": "a calculated one from the Open Quantum Materials Database"}, "values": {"sites": {"Sr": {"Vzz_1e21_V_per_m2": -0.32, "asymmetry": 0.0, "isotope": "87Sr", "quadrupole_coupling_size_MHz": 2.37, "highest_NQR_line_MHz": 0.395}, "Ag1": {"Vzz_1e21_V_per_m2": 20.4, "asymmetry": 0.0}, "Ag2": {"Vzz_1e21_V_per_m2": 21.0, "asymmetry": 0.0}, "As": {"Vzz_1e21_V_per_m2": -7.36, "asymmetry": 0.0, "Vzz_axis": "along c", "isotope": "75As", "quadrupole_coupling_size_MHz": 55.3, "highest_NQR_line_MHz": 27.7}, "P": {"Vzz_1e21_V_per_m2": -4.23, "asymmetry": 0.0}}}, "ground_state": {"method": "r²SCAN", "program": "dft", "energy_above_hull_meV_per_atom": 5, "magnetic_order": "none"}, "notes_on_the_results": {"notes": ["By Löwdin's projections, As's p orbital along the axis of Vzz holds 1.47 electrons, and the two across it 1.35 each on average. These counts move charge from anions to cations, so they compare only between sites with like neighbours, and to about 0.03 electron. In our tests an imbalance of under 0.2 electron followed the gradient poorly.", "The remaining notes are on the crystal's structure and ground state.", "In r²SCAN, a gap as narrow as this crystal's is often half the real one, or less."]}, "run_times": {"this_property": ["r²SCAN single point with electric field gradients (6 atoms, 405 k-points): 10 s on 4 vCPUs (AMD EPYC).", "r²SCAN single point (6 atoms, 405 k-points): 12 s on 4 vCPUs (AMD EPYC).", "Together these used 88 vCPU-seconds."]}}